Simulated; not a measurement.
{"formula": "C8H6N2O3", "space_group": "P2_1/c", "property": "orbital make-up of the electronic states", "method": {"name": "r²SCAN+rVV10, with Löwdin's projections of the states", "program": "our DFT code", "known_error": "In our tests on 61 crystals, our DFT code and VASP agreed within 0.05 eV on a centre and 1 point on a share nine times in ten, but another choice of orbitals often changes a share by 10 to 60% of itself, and typically moves a centre by 0.1 eV, or by 0.3 for an early metal's d and 0.7 for a metal's p."}, "notes": ["Our DFT code projects the states on free atoms' orbitals, made orthogonal by Löwdin's method, and our own script averages over energy, so counts and shares are approximate.", "A shell's centre is the mean energy of the middle 80% of its filled states, over all its element's atoms, and its marks are the means around their 10% and 90% points. Its count includes its share of the bonds, so a formally empty shell has one too.", "Energies are from the valence-band top, and states are counted down to −12 eV. A shell may have gaps between its marks, so its centre is a mean and needn't be a level. Weight in a distant band can pull a mark far out, and the centre too.", "The shares of the highest filled and the lowest empty state are means over any states that are degenerate with them. Those within 0.3 eV can differ, since a flatter band nearby can outweigh that state.", "The rest of the states lies in shells that aren't named, such as most elements' outer s, or in no orbital, as between the atoms.", "The remaining notes are on the crystal's structure and ground state.", "In a crystal of molecules, the gap in r²SCAN+rVV10 was typically 35 to 45% narrower than by G₀W₀ in our tests."], "caution": "Some of these results are doubtful; see the notes after them.", "values": {"filled_shells": {"C 2p": {"electrons_per_atom": 2.5, "centre_eV": -5.43, "lower_mark_eV": -9.8, "upper_mark_eV": -1.2}, "H 1s": {"electrons_per_atom": 0.5, "centre_eV": -7.01, "lower_mark_eV": -10.4, "upper_mark_eV": -3.9}, "O 2p": {"electrons_per_atom": 4.6, "centre_eV": -5.04, "lower_mark_eV": -9.2, "upper_mark_eV": -1.6}, "N 2p": {"electrons_per_atom": 3.3, "centre_eV": -5.6, "lower_mark_eV": -10.0, "upper_mark_eV": -1.4}}, "shares_within_0.3_eV_of_the_valence_band_top_percent": {"C 2p": 65, "O 2p": 22, "N 2p": 11, "the rest": 1}, "shares_within_0.3_eV_of_the_conduction_band_bottom_percent": {"C 2p": 44, "N 2p": 34, "O 2p": 18, "H 1s": 1, "the rest": 3}, "shares_of_the_highest_filled_state_percent": {"C 2p": 67, "O 2p": 22, "N 2p": 10, "the rest": 1}, "shares_of_the_lowest_empty_state_percent": {"C 2p": 44, "N 2p": 35, "O 2p": 17, "H 1s": 1, "the rest": 3}}, "structure": {"cell": {"a": 7.073, "b": 7.105, "c": 13.698, "beta": 92.87}, "sites": [["C", "4e", 0.115, 0.2123, 0.4328], ["C", "4e", 0.1609, 0.0951, 0.8999], ["C", "4e", 0.2436, 0.1231, 0.0623], ["C", "4e", 0.2402, 0.5056, 0.4843], ["C", "4e", 0.3135, 0.0743, 0.1545], ["C", "4e", 0.3072, 0.6881, 0.4983], ["C", "4e", 0.3809, 0.6085, 0.6686], ["C", "4e", 0.3776, 0.7376, 0.5918], ["H", "4e", 0.0752, 0.6466, 0.2254], ["H", "4e", 0.1049, 0.106, 0.5729], ["H", "4e", 0.3111, 0.1717, 0.2153], ["H", "4e", 0.3032, 0.7114, 0.9386], ["H", "4e", 0.3937, 0.4986, 0.063], ["H", "4e", 0.4333, 0.6526, 0.7405], ["O", "4e", 0.0346, 0.0865, 0.3842], ["O", "4e", 0.1365, 0.633, 0.2918], ["O", "4e", 0.4481, 0.5857, 0.1113], ["N", "4e", 0.1097, 0.0502, 0.8114], ["N", "4e", 0.1707, 0.2013, 0.5295]], "relaxed_in": "r²SCAN+rVV10", "starting_structure": "a measured one from the Crystallography Open Database"}, "ground_state": {"method": "r²SCAN+rVV10", "program": "our DFT code", "energy_above_hull_meV_per_atom": 302, "magnetic_order": "none"}, "notes_on_the_results": {"notes": ["What a shell has below the lowest energy that is counted, as in the 2s bands of N, O and F, is left out, so its count can be short. That limit may run through a band here, so the marks and centres of H 1s may depend on it.", "The remaining notes are on the crystal's structure and ground state.", "Its volume ends 7% smaller than in the measured structure from which it began. The calculation leaves out thermal and zero-point expansion."]}, "run_times": {"this_property": ["Our DFT code, r²SCAN+rVV10 single point with density of states (76 atoms, 48 k-points, 256-point k-mesh for the density of states): 3.6 min on 16 vCPUs (Intel Xeon)."]}}